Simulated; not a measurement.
{"step": "CO* → C* + O*", "covered_by": "C*, 4 in the cell, or 3.9 a nm²", "face": "Ir(111)", "about": "Part of a network of reactions for the thermal atomic layer deposition of Ir on itself. The slab was cut from the crystal at rev-vdW-DF2's lattice (a = 3.859 Å), and is 11.1 Å thick, with its lowest 67% of atoms held. In rev-vdW-DF2's tests of this slab with Cl, CO and an adatom, a finer k-mesh than the energies' moved an energy of adsorption by up to 0.02 eV (1.0%), a wider cell (where the site was the same) by 0.05 eV (2.3%), and more held layers by 0.06 eV (2.9%), where the percentages are of those energies' mean size.", "method": "Plane-wave PAW DFT in our DFT code. rev-vdW-DF2 made the structures and vibrations, from starts that learned potentials proposed, and r²SCAN+rVV10, optB88-vdW and RPBE are single points on those structures. optB88-vdW is close kin to rev-vdW-DF2, so their agreement shows little. RPBE has no dispersion, so it binds large fragments too weakly, to the slab and to each other. A star marks what is adsorbed. Energies are electronic, with no zero-point energy unless they say so. PET-MAD ran with D3 dispersion. The slab is Ir96, with its lowest 64 atoms held, in a cell of 1.03 nm² by 27.5 Å, with a dipole correction. Its k-mesh is 2×2 shifted for structures and 3×3 shifted for energies, which are extrapolated from a Gaussian smearing of 0.2 eV. Each energy had a search for lower electronic states. rev-vdW-DF2's also tested for a magnet, and the other methods have spin only where it found one. In a bond or a structure the slab's atoms are marked (s) and the layer's (l), and z is from the slab's highest atom under the layer alone. Atoms count as bonded within 1.22 times the sum of their covalent radii plus 0.1 Å, and hollows of different stacking aren't told apart. Wavenumbers are with the slab held still, so by the reduced mass the stretch of a bond to one of its atoms is too low, by up to about half where that atom is much the lighter. The layer is held still too, so the stretch of a heavy atom's bond to one of its light atoms can be several times too low. The layer's copies are spectators, and whatever the equation names is added to them. Every structure has that same count, which stay whole on the slab but are arranged anew, and its energy is taken against the layer alone, as its own search arranged it, which needn't be the lowest way. What is added can squeeze the spectators into the rest of a small cell, which can cost more than on a wide face at this coverage. Only a metal atom that is added, bare or in a complex, may bond to spectators, and not if one of its ligands is their like. Any other bond to one counts as another species, and so as another step. Whether such a layer would form, or last at a process's temperature, isn't tested here. Each reactant and product is at its lowest found, in a cell of its own with the whole layer.", "the_layer_alone_in_rev-vdW-DF2": {"copies_by_their_bonds": {"C to 3 Ir": 4}}, "search": "The learned potential PET-MAD began 18 scans and 40 guesses with the bonds half made, tried tops in 112 further arrangements of the spectators, and refined the lowest. DFT tried 3 of its lowest paths, and a lower one may exist. Moves between sites, of the spectators too, are taken to be faster than the step.", "known_errors": ["Against 15 barriers of small molecules on Ru, Rh, Ir and NiAl, derived from measurements (three are those of functionals that match molecular beams, one of them RPBE), the mean absolute error was 0.41 eV (46% of the mean size) in rev-vdW-DF2, 0.50 (55%) in r²SCAN+rVV10, 0.35 (39%) in optB88-vdW and 0.16 (18%) in RPBE. On average rev-vdW-DF2 put the 7 from the gas 0.56 eV (77%) too low, the 5 splittings on the surface 0.29 eV (31%) too low and the 3 recombinations 0.28 eV (22%) too high. In rev-vdW-DF2, 29 differences between them of over 0.2 eV (0.87 on average) were 58% off, and 86% had the right sign. So rev-vdW-DF2 missed our pass mark (0.2 eV and 25%, with differences under 50% off and 85% right in sign). RPBE met it. Trends between faces are barely tested. No measured case had a halogen, a precursor or a large ligand, or was on Mo or a silicide.", "That check is of clean faces. Among spectators only two values were checked, water's binding among O on Ru and CO's barrier to burning among O on Rh (with 0.44 of a layer, against the measured 0.5), and the mean absolute error was 0.18 eV (20% of the mean size) in rev-vdW-DF2, 0.33 (37%) in r²SCAN+rVV10, 0.18 (21%) in optB88-vdW and 0.27 (30%) in RPBE. These are too few for a pass.", "A lower arrangement may exist. A fragment that is no step's reactant has seldom had such a start.", "Of 161 random states and tops on covered faces, a search twice as long from another seed found one lower by over 0.1 eV for 29 (18%), by 1.12 eV at most, and only a higher one for 25. It found one for 1 of the 2 that had none.", "In 14 random cases with no spin in the narrower cells, VASP's r²SCAN+rVV10 gave the saddles' heights over their two ends within 0.008 eV of this program's on average (1.0% of their mean size), and 0.04 eV at worst."], "outcome": "The top is a saddle that was converged on DFT's forces, with a negative curvature along its mode. DFT relaxations from its two sides gave the structures before and after it. Those could stop at 0.05 eV/Å, so either may be a shelf and no true minimum.", "top_above_the_reactants_eV": {"covered": {"rev-vdW-DF2": 3.86, "r²SCAN+rVV10": 4.04, "optB88-vdW": 3.95, "RPBE": 4.18, "range": "0.32 eV, 8% of their mean size (0.18 eV without RPBE)"}, "clean": {"rev-vdW-DF2": 3.12, "r²SCAN+rVV10": 3.24, "optB88-vdW": 3.23, "RPBE": 3.49}}, "top_above_the_free_molecule_eV": {"covered": {"rev-vdW-DF2": 1.82, "r²SCAN+rVV10": 1.77, "optB88-vdW": 1.96, "RPBE": 2.58, "range": "0.81 eV, 40% of their mean size (0.19 eV without RPBE)", "signs": "agree"}, "clean": {"rev-vdW-DF2": 0.94, "r²SCAN+rVV10": 0.82, "optB88-vdW": 1.1, "RPBE": 1.69}}, "top_above_the_products_eV": {"covered": {"rev-vdW-DF2": 1.5, "r²SCAN+rVV10": 1.67, "optB88-vdW": 1.52, "RPBE": 1.5, "range": "0.17 eV, 11% of their mean size (0.17 eV without RPBE)"}, "clean": {"rev-vdW-DF2": 1.87, "r²SCAN+rVV10": 2.06, "optB88-vdW": 1.87, "RPBE": 1.83}}, "reaction_energy_eV": {"covered": {"rev-vdW-DF2": 2.35, "r²SCAN+rVV10": 2.36, "optB88-vdW": 2.43, "RPBE": 2.68, "range": "0.33 eV, 13% of their mean size (0.08 eV without RPBE)", "signs": "agree"}, "clean": {"rev-vdW-DF2": 1.25, "r²SCAN+rVV10": 1.18, "optB88-vdW": 1.36, "RPBE": 1.66}}, "rise_of_the_top_from_the_clean_face_eV": {"rev-vdW-DF2": 0.88, "r²SCAN+rVV10": 0.95, "optB88-vdW": 0.86, "RPBE": 0.89, "range": "0.09 eV, 10% of their mean size (0.09 eV without RPBE)", "signs": "agree"}, "rates": {"about": "By transition-state theory, at kT/h over the highest in free energy of the top and the two sides, with no tunnelling, diffusion or count of equivalent paths. Where two fragments meet, a constant is per site, and is to be multiplied by both coverages. The adsorbate's atoms vibrate harmonically on a rigid slab, with imaginary modes and those under 50 cm⁻¹ raised to that, which understates the entropy of what is loosely bound. They leave out the layer's own vibrations and the entropy of its arrangements.", "°C": [200, 300, 400], "forward": {"rev-vdW-DF2_zero_point_change_to_the_top_eV": -0.09, "rev-vdW-DF2_prefactor_over_the_top_at_300_°C_per_s": "9.4e+11", "log10_rate_constant_per_s": {"rev-vdW-DF2": [-28.2, -21.2, -16.2], "r²SCAN+rVV10": [-30.1, -22.8, -17.6], "optB88-vdW": [-29.2, -22.0, -16.9], "RPBE": [-31.7, -24.0, -18.7], "range": [3.5, 2.8, 2.5], "range_without_RPBE": [1.9, 1.6, 1.4]}}, "backward": {"rev-vdW-DF2_zero_point_change_to_the_top_eV": -0.03, "rev-vdW-DF2_prefactor_over_the_top_at_300_°C_per_s": "1.0e+13", "log10_rate_constant_per_s": {"rev-vdW-DF2": [-2.7, 0.1, 2.0], "r²SCAN+rVV10": [-4.5, -1.4, 0.8], "optB88-vdW": [-2.9, -0.1, 1.9], "RPBE": [-2.6, 0.1, 2.1], "range": [1.9, 1.5, 1.3], "range_without_RPBE": [1.8, 1.5, 1.2]}}, "from_the_gas": {"about": "Of an ideal gas that is trapped at every collision, and then either leaves or takes this step, on 15 sites a nm². It assumes a free way to where the path begins, which may be a ready hole in the layer, so the real chance may be orders of magnitude lower.", "collisions_per_site_and_s_at_10_Pa": [15000.0, 14000.0, 13000.0], "log10_chance_per_collision_if_the_way_in_is_free": {"rev-vdW-DF2": [-23.3, -19.9, -17.5], "r²SCAN+rVV10": [-22.8, -19.5, -17.1], "optB88-vdW": [-24.8, -21.1, -18.5], "RPBE": [-31.5, -26.6, -23.2], "range": [8.7, 7.1, 6.1], "range_without_RPBE": [2.0, 1.6, 1.4]}}}, "in_rev-vdW-DF2": {"apart": {"CO*": "C to 1 Ir", "C*": "C to 3 Ir", "O*": "O to 3 Ir"}, "along_the_path": {"before": {"eV_against_the_top_on_the_structures_mesh": -3.28, "parting_C1–O2_Å": 1.18, "bonded": "C to 2 Ir"}, "top": {"eV_against_the_top_on_the_structures_mesh": 0.0, "parting_C1–O2_Å": 1.88, "bonded": "C to 3 Ir; O to 2 Ir"}, "after": {"eV_against_the_top_on_the_structures_mesh": -0.87, "parting_C1–O2_Å": 2.78, "bonded": "C to 3 Ir; O to 3 Ir"}}, "at_the_top": {"bonds_to_the_slab_Å": {"C1–Ir(s)": [1.89, 2.02, 2.09], "O2–Ir(s)": [2.04, 2.09]}, "bader_charge_e": -0.88, "bader_charges_e": {"C1": -0.24, "O2": -0.64}, "work_function_eV": {"the_layer_alone": 5.92, "with_it": 6.06}, "wavenumbers_cm-1": "421i 289 303 445 502 639", "to_the_nearest_spectators_Å": ["C1–C(l) 3.10", "O2–C(l) 3.52", "C1–C(l) 4.48"], "structure_Å": "C1 0.00 0.00 1.13; O2 1.05 1.49 1.59; Ir(s) -1.60 -0.87 0.11; Ir(s) 1.12 -0.91 -0.10; Ir(s) -0.29 1.64 0.00; Ir(s) 2.39 1.49 0.04; C(l) -3.10 -0.12 1.13; C(l) 2.42 4.69 1.04; C(l) 3.78 -2.41 1.06"}}, "run_times": ["a search for a fragment's layers with the learned potential PET-MAD (116 atoms): 1,825 s on 16 vCPUs (AMD EPYC).", "anneals by molecular dynamics, and relaxations with a learned potential, and not DFT (100 atoms): 67 s on one shared H100.", "relaxations with a learned potential, and not DFT (100 atoms): 1 s on one shared H100.", "rev-vdW-DF2 relaxation of a slab in our DFT code, 5 runs (100 atoms): 61 to 103 s each on 16 vCPUs (AMD EPYC).", "rev-vdW-DF2 single point on a slab in our DFT code, with a search for lower electronic states, 3 runs (100 to 102 atoms): 84 to 803 s each on 16 vCPUs (AMD EPYC).", "a search for a fragment's poses with the learned potential PET-MAD (98 atoms): 158 s on 16 vCPUs (AMD EPYC).", "a search for a step's saddles with the learned potential PET-MAD, 2 runs (98 to 102 atoms): 732 to 1,649 s each on 16 vCPUs (AMD EPYC).", "a search for a fragment's poses among spectators with the learned potential PET-MAD (102 atoms): 200 s on 16 vCPUs (Intel Xeon).", "rev-vdW-DF2 search for a saddle and its ends in our DFT code, with the learned potential PET-MAD choosing the steps (102 atoms): 1,088 s on 16 vCPUs (AMD EPYC).", "r²SCAN+rVV10 single point on a slab in our DFT code, with a search for lower electronic states, 2 runs (100 to 102 atoms): 222 to 674 s each on 16 vCPUs (AMD EPYC, Intel Xeon).", "optB88-vdW single point on a slab in our DFT code, with a search for lower electronic states, 2 runs (100 to 102 atoms): 59 to 92 s each on 16 vCPUs (AMD EPYC).", "RPBE single point on a slab in our DFT code, with a search for lower electronic states, 2 runs (100 to 102 atoms): 48 to 63 s each on 16 vCPUs (AMD EPYC).", "rev-vdW-DF2 force constants of an adsorbate by finite differences in our DFT code (102 atoms): 309 s on 16 vCPUs (AMD EPYC)."]}